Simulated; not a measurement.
{"formula": "Ag3Zn2F7", "space_group": "I4/mmm", "property": "elastic stiffness", "method": {"name": "r²SCAN, from the stresses under strains of about 1% with the atoms relaxed, at 0 K", "program": "dft", "known_error": "In our tests of r²SCAN on semiconductors and insulators without moments, the bulk modulus was typically 6% from the measured one (167 crystals), and the shear modulus 4%, mostly too high (57)."}, "notes": ["The constants are the independent ones, in Voigt's notation, with x along a and y in the plane of a and b.", "The first three moduli are a polycrystal's, as Hill's means of Reuss's and Voigt's bounds, and they give the sound speeds and the Debye temperature. The hydrostatic bulk modulus is a single crystal's, in the limit of zero pressure. The minimum conductivity is Cahill's estimate of what vibrations alone would carry in the same solid fully disordered, at high temperature, and isn't the crystal's.", "An elastically stable crystal can still have unstable vibrations.", "The remaining notes are on the crystal's structure and ground state.", "r²SCAN puts Cu's and Ag's filled d levels too high, so such a compound's gap is typically 1 to 2 eV too narrow, and can close."], "caution": "Some of these results are doubtful; see the notes after them.", "values": {"bulk_modulus_GPa": 86.3, "shear_modulus_GPa": 17.2, "young_modulus_GPa": 48.4, "poisson_ratio": 0.41, "elastically_stable": true, "elastic_constants_GPa": {"C11": 130, "C12": 56.9, "C13": 68.1, "C33": 130, "C44": 8.3, "C66": 18.7}, "density_g_per_cm3": 6.15, "hydrostatic_bulk_modulus_GPa": 86.2, "bulk_modulus_bounds_GPa": [86.2, 86.4], "shear_modulus_bounds_GPa": [14.1, 20.3], "universal_anisotropy_index": 2.2, "bulk_over_shear_modulus": 5.02, "young_moduli_along_x_y_z_GPa": [89.9, 89.9, 80.9], "linear_compressibilities_along_x_y_z_per_TPa": [4.12, 4.12, 3.37], "longitudinal_sound_speed_km_per_s": 4.21, "transverse_sound_speed_km_per_s": 1.67, "mean_sound_speed_km_per_s": 1.89, "debye_temperature_K": 239, "minimum_lattice_thermal_conductivity_W_per_m_K": 0.75}, "structure": {"cell": {"a": 3.99, "c": 19.925}, "sites": [["Ag", "2a", 0, 0, 0], ["Ag", "4e", 0, 0, 0.1856], ["Zn", "4e", 0, 0, 0.3991], ["F", "2b", 0, 0, 0.5], ["F", "4e", 0, 0, 0.2995], ["F", "8g", 0, 0.5, 0.0972]], "relaxed_in": "r²SCAN", "starting_structure": "a calculated one from the Alexandria database"}, "ground_state": {"method": "r²SCAN", "program": "dft", "energy_above_hull_meV_per_atom": 37, "magnetic_order": "none"}, "notes_on_the_results": {"notes": ["The crystal is so anisotropic that its polycrystal's shear modulus, and what follows from that, is only a rough guide."]}, "run_times": {"this_property": ["r²SCAN relaxation in a fixed cell for the elastic constants, 2 runs (12 atoms, 100 k-points): 12 s (5 steps) and 14 s (6 steps) on 16 vCPUs (AMD EPYC).", "r²SCAN relaxation in a fixed cell for the elastic constants, 3 runs (12 atoms, 100 k-points): from 9 s (1 step) to 25 s (4 steps) on 4 vCPUs (AMD EPYC), summing to 51 s.", "Together these used 10 vCPU-minutes."]}}